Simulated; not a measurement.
{"title": "GeH₂* → Ge* + H₂(g), bridging neighbouring atoms of two dimers in one row (Si and Si) on otherwise H-covered Si(001)-2×1", "sort": "elimination from an adsorbed fragment", "process": "epitaxy on Si from the vapour, or its doping, pretreatment or contamination", "equation": "GeH₂* → Ge* + H₂(g)", "surface": "H-covered Si(001)-2×1: rows of dimers, eight to a cell. Each dangling bond bears H, except at the reacting site. The site is neighbouring atoms of two dimers in one row (Si and Si), which the group bridges. In the equation, * marks a group on the surface.", "series": [{"series": "elimination from an adsorbed fragment, as the reaction changes (crystal: Si; face: (001)-2×1; cover of the other sites: H; bridging neighbouring atoms of two dimers in one row (Si and Si))", "what_changes": "the reaction", "here": "GeH₂* → Ge* + H₂(g)"}, {"series": "elimination from an adsorbed fragment, as the site changes (reaction: GeH₂* → Ge* + H₂(g); crystal: Si; face: (001)-2×1; cover of the other sites: H)", "what_changes": "the site", "here": "bridging neighbouring atoms of two dimers in one row (Si and Si)"}, {"series": "elimination from an adsorbed fragment, as the cover of the other sites changes (reaction: GeH₂* → Ge* + H₂(g); crystal: Si; face: (001)-2×1; bridging neighbouring atoms of two dimers in one row (Si and Si))", "what_changes": "the cover of the other sites", "here": "H"}, {"series": "elimination from an adsorbed fragment, as the crystal changes (reaction: GeH₂* → Ge* + H₂(g); face: (001)-2×1; cover of the other sites: H; site: neighbouring atoms of two dimers in one row, bridged)", "what_changes": "the crystal", "here": "Si, bridging neighbouring atoms of two dimers in one row (Si and Si)"}, {"series": "elimination from an adsorbed fragment, as the top layers change (reaction: GeH₂* → Ge* + H₂(g); crystal: Si; face: (001)-2×1; cover of the other sites: H; site: neighbouring atoms of two dimers in one row, bridged)", "what_changes": "the top layers", "here": "the crystal's own, bridging neighbouring atoms of two dimers in one row (Si and Si)"}], "method": {"slab": "The slab has 7 atomic layers, and was built at the bulk's r²SCAN+rVV10 lattice constants. Its lowest two layers are held, as is the underside's ending of H. The top's reconstruction and cover were chosen, and weren't tested against others. For this record DFT relaxed all but the 64 held atoms of the slab's 161 (GeSi₁₁₂H₄₈), in a periodic cell of 15.37 by 15.37 Å at 90° (2.36 nm²) that is 25 Å high.", "dft": "Plane-wave PAW DFT in our DFT code, with a cutoff of 510 eV (around which the plane waves fade out), the single k-point (0.25, 0.25), Gaussian smearing of 0.02 eV and a dipole correction. Each gas is one molecule in a box, at the same cutoff. Structures were converged on r²SCAN+rVV10's own forces, to 0.03 eV/Å unless a doubt says otherwise, by our optimiser, in which a learned potential only chooses the next point. Each energy is then a single point with a search for lower electronic states, magnetic ones included. The values in HSE06-D3(BJ), rev-vdW-DF2, RPBE and ωB97M-V are such single points on r²SCAN+rVV10's structures, and not those methods' own minima or saddles. RPBE has no dispersion term, so can put a state that dispersion binds, as it does a large adsorbed molecule, far too high. The values on a finer k-mesh are single points on the same structures. VASP 6.6.1 repeated r²SCAN+rVV10's single points, with its own PAW datasets and a cutoff of 600 eV.", "search": "Paths were searched with the potential PET-MAD (PET-MAD-S 1.6, learned from r²SCAN without spin), with D3(BJ) added. From 2 choices of reacting atoms it relaxed 99 poses with the bonds half made, tried to climb from 6 of them to saddles, and drove the bonds from 10 other starts, and found 14 paths, repeats included. 3 of the lowest paths were then tried in DFT. The record gives one that runs downhill from the gas if there is one, and otherwise the lowest, preferring those without side reactions. Each saddle has a negative curvature in DFT, and was followed down on both sides. A lower path, or another reaction altogether, may exist.", "clusters": "A value “on a cluster” is the slab's in ωB97M-V, plus the named method's less ωB97M-V's on H12GeSi5, which is cut from each structure around the reacting atoms, with H on its 10 cut bonds. A gas is its own cluster. Those runs are our DFT code's, all-electron and scalar-relativistic, with the functionals in x2c-TZVPPall with added diffuse functions, and with no counterpoise correction. CCSD(T) is on restricted Hartree–Fock orbitals, with a frozen core and frozen natural orbitals, in x2c-TZVPPall, and MP2 adds the step to x2c-QZVPPall with diffuse functions, without extrapolating. Whatever the cluster leaves out, such as most of a molecule's binding by dispersion, stays the hybrid's. As a test of the cut, the change from r²SCAN+rVV10 to ωB97M-V in the barrier differs by 0.01 eV between cluster and slab, or 0% of that value.", "zero_point_terms": "They are harmonic, from the vibrations of 5 atoms at and around the reacting bonds, with all the others held. Each is for r²SCAN+rVV10's own states, and needn't suit a method whose value is between others. "}, "known_errors": ["This sort of step hasn't been checked against measurements. Where 17 of our saddles' energies from the gas were set against experiments, mostly for small molecules on silicon and metals, r²SCAN+rVV10 was off by 0.38 eV on average (70% of their mean size), and too low in 16. On the same structures the error was 0.30 eV (55%) in rev-vdW-DF2, 0.28 eV (51%) in RPBE.", "In 94 random steps of this kind, a second search with two to four times the tries found a path more than 0.1 eV lower, or one with no barrier, in 6, where barriers averaged 1.0 eV. Six slower ones hadn't ended, and neither search can find a mechanism that wasn't among its routes.", "On our structures, mostly of non-metals, VASP's single points repeated 133 of r²SCAN+rVV10's barriers to 0.008 eV on average (1% of their mean size), and 159 reaction energies to 0.012 eV (1%). A finer k-mesh moved such values by under 0.01 eV on average (under 1%), and by 0.17 eV at most.", "Energies are electronic ones, extrapolated to no smearing, with no zero-point, thermal or entropy terms and no spin–orbit coupling. They hold for this slab and coverage, and the slab's size wasn't varied for this case."], "reacting_bonds": {"site_and_mechanism": "the group's H leaves with one of its own H atoms", "bonds_to_form": ["H160–H161"], "bonds_to_break": ["Ge159–H160", "Ge159–H161"]}, "outcome": "One saddle was found on the path.", "values": [{"quantity": "barrier", "definition": "The energy of the saddle less that of the surface before the step.", "eV": {"r²SCAN+rVV10": 1.64, "CCSD(T) on a cluster": 1.79, "HSE06-D3(BJ)": 1.7, "rev-vdW-DF2": 1.49, "RPBE": 1.54, "ωB97M-V": 1.8, "r²SCAN+rVV10 on a finer k-mesh": 1.64, "r²SCAN+rVV10 in VASP": 1.63}, "agreement": "The slab's 4 methods with dispersion span 0.31 eV, or 19% of r²SCAN+rVV10's value.", "zero_point_term_to_add_eV": {"r²SCAN+rVV10": -0.12}}, {"quantity": "reverse barrier", "definition": "The energy of the saddle less that of the path's end.", "eV": {"r²SCAN+rVV10": 0.99, "CCSD(T) on a cluster": 1.1, "HSE06-D3(BJ)": 1.03, "rev-vdW-DF2": 1.06, "RPBE": 1.12, "ωB97M-V": 1.02, "r²SCAN+rVV10 on a finer k-mesh": 0.99, "r²SCAN+rVV10 in VASP": 0.99}, "agreement": "The slab's 4 methods with dispersion span 0.07 eV, or 7% of r²SCAN+rVV10's value.", "zero_point_term_to_add_eV": {"r²SCAN+rVV10": -0.03}}, {"quantity": "reaction energy", "definition": "The energy of the products apart less that of the surface before the step. It's negative where the step releases energy. The surface after was relaxed from this path's end, and may not be in its lowest form.", "eV": {"r²SCAN+rVV10": 0.67, "CCSD(T) on a cluster": 0.71, "HSE06-D3(BJ)": 0.71, "rev-vdW-DF2": 0.46, "RPBE": 0.41, "ωB97M-V": 0.81, "r²SCAN+rVV10 on a finer k-mesh": 0.67, "r²SCAN+rVV10 in VASP": 0.66}, "agreement": "The slab's 4 methods with dispersion agree on the sign, and span 0.35 eV, or 52% of r²SCAN+rVV10's value. RPBE, without dispersion, has the same sign as r²SCAN+rVV10.", "zero_point_term_to_add_eV": {"r²SCAN+rVV10": -0.13}}, {"quantity": "reaction energy before anything leaves", "definition": "The energy of the path's end less that of the surface before the step.", "eV": {"r²SCAN+rVV10": 0.65, "CCSD(T) on a cluster": 0.68, "HSE06-D3(BJ)": 0.67, "rev-vdW-DF2": 0.43, "RPBE": 0.42, "ωB97M-V": 0.78, "r²SCAN+rVV10 on a finer k-mesh": 0.65, "r²SCAN+rVV10 in VASP": 0.64}, "agreement": "The slab's 4 methods with dispersion agree on the sign, and span 0.35 eV, or 54% of r²SCAN+rVV10's value. RPBE, without dispersion, has the same sign as r²SCAN+rVV10.", "zero_point_term_to_add_eV": {"r²SCAN+rVV10": -0.09}}, {"quantity": "desorption energy of what leaves", "definition": "The energy of the products apart less that of the path's end. It includes the surface's relaxation afterwards, and no barrier to it was searched for.", "eV": {"r²SCAN+rVV10": 0.02, "CCSD(T) on a cluster": 0.03, "HSE06-D3(BJ)": 0.04, "rev-vdW-DF2": 0.02, "RPBE": -0.01, "ωB97M-V": 0.03, "r²SCAN+rVV10 on a finer k-mesh": 0.02, "r²SCAN+rVV10 in VASP": 0.02}, "agreement": "The slab's 4 methods with dispersion agree on the sign, and span 0.02 eV.", "zero_point_term_to_add_eV": {"r²SCAN+rVV10": -0.04}}], "rate_constants": {"about": "log₁₀ of rates in s⁻¹ over one saddle at one site, by harmonic transition-state theory. Each takes its method's energies, and r²SCAN+rVV10's quantum vibrations of the atoms that the zero-point terms cover, with those under 50 cm⁻¹ raised to that. The spread is that of the methods with dispersion. It isn't the whole error, since tunnelling, other paths, anharmonic motion and the other atoms' entropy are left out. None is given where a barrier is too low for the theory, or from a molecule that the method binds by under 3kT. They haven't been checked against measurements, and aren't rates of growth or etching.", "tables": [{"of": "From the surface before the step over the saddle.", "rates": [{"celsius": 400, "log10_per_second": {"r²SCAN+rVV10": 2.0, "CCSD(T) on a cluster": 0.9, "HSE06-D3(BJ)": 1.6, "rev-vdW-DF2": 3.1, "RPBE": 2.8, "ωB97M-V": 0.8}, "spread_in_decades": 2.3}, {"celsius": 600, "log10_per_second": {"r²SCAN+rVV10": 4.7, "CCSD(T) on a cluster": 3.9, "HSE06-D3(BJ)": 4.4, "rev-vdW-DF2": 5.6, "RPBE": 5.3, "ωB97M-V": 3.8}, "spread_in_decades": 1.8}, {"celsius": 800, "log10_per_second": {"r²SCAN+rVV10": 6.5, "CCSD(T) on a cluster": 5.8, "HSE06-D3(BJ)": 6.2, "rev-vdW-DF2": 7.2, "RPBE": 6.9, "ωB97M-V": 5.7}, "spread_in_decades": 1.5}, {"celsius": 1000, "log10_per_second": {"r²SCAN+rVV10": 7.6, "CCSD(T) on a cluster": 7.1, "HSE06-D3(BJ)": 7.4, "rev-vdW-DF2": 8.2, "RPBE": 8.0, "ωB97M-V": 7.0}, "spread_in_decades": 1.2}]}]}, "states": {"about": "All of these are r²SCAN+rVV10's, unless a key names another method. An atom's number is its place in the cell, and a bonded neighbour is any atom within about 1.3 times the sum of the covalent radii, which at a saddle can be a mere contact. Energies count from the surface before the step, with any arriving gas far away. An imaginary wavenumber is from DFT's curvature along a direction that the optimiser's model gave, so its size is a lower limit. Stiff vibrations are the harmonic ones above 1300 cm⁻¹, of the atoms around the reacting bonds alone. Bader's charges are left out where their basins were doubtful, and on a slab with covalent bonds between like atoms, where their signs can mislead. Löwdin's are on another scale, and are too positive by the electrons that their orbitals miss, as their mean shows. A slab's gap and edges are those of the whole thin slab at its k-points, surface states and underside included, so they aren't the material's own. Those points omit Γ, so they can overstate even the slab's gap, and serve only to compare states. Where a molecule has no bound empty level, its LUMO is a state of its box. The dipole is the whole cell's, and is positive where its positive end is on top.", "in_order": [{"state": "the surface before the step", "is": "a minimum", "energy_eV": 0.0, "lengths_Å": {"H160–H161": 2.49, "Ge159–H160": 1.54, "Ge159–H161": 1.54}, "stiff_vibrations_per_cm": [2047, 2073], "bonded_neighbours_Å": {"Ge159": "H161 1.54, H160 1.54, Si11 2.47, Si15 2.47", "H160": "Ge159 1.54", "H161": "Ge159 1.54"}, "loewdin_charges_e": {"Ge159": 0.2, "H160": -0.04, "H161": -0.03, "mean of all atoms": 0.04}, "gap_eV": {"r²SCAN+rVV10": 1.95, "HSE06-D3(BJ)": 2.4}, "band_edges_from_the_vacuum_eV": {"r²SCAN+rVV10": {"highest_filled": -5.33, "lowest_empty": -3.38}, "HSE06-D3(BJ)": {"highest_filled": -5.57, "lowest_empty": -3.17}}, "dipole_e_Å": 0.24}, {"state": "the path's start", "is": "a minimum", "energy_eV": 0.0, "lengths_Å": {"H160–H161": 2.48, "Ge159–H160": 1.54, "Ge159–H161": 1.54}}, {"state": "the saddle", "is": "a saddle", "energy_eV": 1.64, "lengths_Å": {"H160–H161": 1.24, "Ge159–H160": 1.62, "Ge159–H161": 1.68}, "angles_deg": {"Ge159–H160–H161": 71, "Ge159–H161–H160": 66}, "imaginary_wavenumber_per_cm": 1180, "stiff_vibrations_per_cm": [1645, 1748], "bonded_neighbours_Å": {"Ge159": "H160 1.62, H161 1.68, Si11 2.53, Si15 2.53", "H160": "Ge159 1.62", "H161": "Ge159 1.68"}, "loewdin_charges_e": {"Ge159": -0.04, "H160": 0.05, "H161": 0.1, "mean of all atoms": 0.04}, "gap_eV": {"r²SCAN+rVV10": 1.88, "HSE06-D3(BJ)": 2.33}, "dipole_e_Å": 0.25}, {"state": "the path's end", "is": "a minimum", "energy_eV": 0.65, "lengths_Å": {"H160–H161": 0.74, "Ge159–H160": 3.49, "Ge159–H161": 3.23}, "stiff_vibrations_per_cm": [4404], "bonded_neighbours_Å": {"Ge159": "Si15 2.45, Si11 2.45, Si27 2.53", "H160": "H161 0.74", "H161": "H160 0.74"}, "loewdin_charges_e": {"Ge159": -0.03, "H160": 0.05, "H161": 0.04, "mean of all atoms": 0.04}, "gap_eV": {"r²SCAN+rVV10": 1.41, "HSE06-D3(BJ)": 1.83}, "dipole_e_Å": 0.2, "other_bonds_since_the_reactants": "Si27–Ge159 formed"}, {"state": "the surface after the step", "is": "a minimum", "bonded_neighbours_Å": {"Ge159": "Si11 2.45, Si15 2.45, Si27 2.52"}, "loewdin_charges_e": {"Ge159": -0.02, "mean of all atoms": 0.04}, "gap_eV": {"r²SCAN+rVV10": 1.39, "HSE06-D3(BJ)": 1.81}, "band_edges_from_the_vacuum_eV": {"r²SCAN+rVV10": {"highest_filled": -5.09, "lowest_empty": -3.69}, "HSE06-D3(BJ)": {"highest_filled": -5.27, "lowest_empty": -3.46}}, "dipole_e_Å": 0.18, "other_bonds_since_the_reactants": "Si27–Ge159 formed"}, {"state": "the leaving gas", "is": "a molecule of H₂", "lengths_Å": {"H160–H161": 0.74}, "stiff_vibrations_per_cm": [4429], "bonded_neighbours_Å": {"H160": "H161 0.74", "H161": "H160 0.74"}, "loewdin_charges_e": {"H160": 0.04, "H161": 0.04, "mean of all atoms": 0.04}, "homo_lumo_gap_eV": {"r²SCAN+rVV10": 10.91, "HSE06-D3(BJ)": 11.48}}]}, "structures": {"about": "Positions in Å of the reacting groups and the atoms that hold them, with the vacuum along +z. The slab is periodic in its plane, so two bonded atoms may be printed a cell apart. The minima and saddles are r²SCAN+rVV10's.", "the path's start": "Si11 8.40 7.89 14.97; Si15 8.40 11.33 14.97; Si27 7.87 9.61 13.46; Ge159 7.67 9.61 16.58; H160 6.13 9.61 16.61; H161 8.16 9.61 18.04", "the saddle": "Si11 8.40 7.89 14.96; Si15 8.40 11.33 14.96; Si27 7.88 9.61 13.47; Ge159 7.47 9.61 16.57; H160 8.36 9.61 17.93; H161 9.11 9.60 16.95", "the path's end": "Si11 8.46 7.83 15.02; Si15 8.46 11.39 15.02; Si27 7.76 9.61 13.55; Ge159 7.08 9.61 15.98; H160 7.14 9.57 19.47; H161 7.79 9.57 19.12"}, "run_times": ["relaxations with the learned potential PET-MAD and D3(BJ) (161 atoms): 57 s on 8 vCPUs (AMD EPYC).", "search for the step's paths with the learned potential PET-MAD and D3(BJ) (161 atoms): 2,536 s on 16 vCPUs (AMD EPYC).", "r²SCAN+rVV10 relaxation in our DFT code, with the learned potential PET-MAD choosing the steps, 2 runs (159 to 161 atoms): 86 s each on 16 vCPUs (AMD EPYC).", "r²SCAN+rVV10 single point in our DFT code, with a search for lower electronic states, 6 runs (159 to 161 atoms): 135 to 349 s each on 16 vCPUs (AMD EPYC).", "r²SCAN+rVV10 search for saddles and their ends in our DFT code, with the learned potential PET-MAD choosing the steps (161 atoms): 1,961 s on 16 vCPUs (AMD EPYC).", "r²SCAN+rVV10 relaxation of a molecule in our DFT code, with the learned potential PET-MAD choosing the steps (2 atoms): 19 s on 8 vCPUs (AMD EPYC).", "r²SCAN+rVV10 single point of a molecule in our DFT code, with a search for lower electronic states, 2 runs (2 atoms): 28 s each on 8 vCPUs (AMD EPYC).", "rev-vdW-DF2 single point of a molecule in our DFT code, with a search for lower electronic states (2 atoms): 12 s on 8 vCPUs (AMD EPYC).", "RPBE single point of a molecule in our DFT code, with a search for lower electronic states (2 atoms): 8 s on 8 vCPUs (AMD EPYC).", "HSE06-D3(BJ) single point of a molecule in our DFT code, with a search for lower electronic states (2 atoms): 12 s on 8 vCPUs (AMD EPYC).", "ωB97M-V single point of a molecule in our DFT code, with a search for lower electronic states (2 atoms): 37 s on 8 vCPUs (AMD EPYC).", "rev-vdW-DF2 single point in our DFT code, with a search for lower electronic states (161 atoms): 88 s on 16 vCPUs (AMD EPYC).", "RPBE single point in our DFT code, with a search for lower electronic states (161 atoms): 107 s on 16 vCPUs (AMD EPYC).", "HSE06-D3(BJ) single point in our DFT code, with a search for lower electronic states (161 atoms): 21 s on one H200.", "ωB97M-V single point in our DFT code, with a search for lower electronic states (161 atoms): 68 s on one H100.", "r²SCAN+rVV10 single point in our DFT code, with a search for lower electronic states (161 atoms): 227 s on 32 vCPUs (AMD EPYC).", "rev-vdW-DF2 single points on 3 structures in our DFT code, with a search for lower electronic states (161 atoms): 306 s on 16 vCPUs (AMD EPYC).", "RPBE single points on 3 structures in our DFT code, with a search for lower electronic states (161 atoms): 218 s on 16 vCPUs (AMD EPYC).", "HSE06-D3(BJ) single points on 3 structures in our DFT code, with a search for lower electronic states (161 atoms): 81 s on one H200.", "ωB97M-V single points on 3 structures in our DFT code, with a search for lower electronic states (161 atoms): 189 s on one H200.", "r²SCAN+rVV10 single points on 3 structures in our DFT code, with a search for lower electronic states (161 atoms): 964 s on 32 vCPUs (AMD EPYC).", "r²SCAN+rVV10 force constants by finite differences in our DFT code, 4 runs (159 to 161 atoms): 261 to 580 s each on 16 vCPUs (AMD EPYC, Intel Xeon).", "r²SCAN+rVV10 force constants by finite differences in our DFT code (2 atoms): 29 s on 8 vCPUs (AMD EPYC).", "single points of a molecule or a capped cluster in HSE06-D3(BJ), ωB97M-V, r²SCAN+rVV10, in a triple-zeta basis, in our DFT code, 5 runs (2 to 18 atoms): 3 to 11 s each on 8 vCPUs (AMD EPYC).", "CCSD(T) of a molecule or a capped cluster in a triple-zeta basis, with MP2 in a quadruple-zeta one, in our DFT code, 4 runs (16 to 18 atoms): 59 to 142 s each on 16 vCPUs (AMD EPYC).", "CCSD(T) of a molecule or a capped cluster in a triple-zeta basis, with MP2 in a quadruple-zeta one, in our DFT code (2 atoms): 8 s on 8 vCPUs (Intel Xeon)."]}